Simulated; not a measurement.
{"formula": "Hg(AsF6)F", "space_group": "P2_1/c", "property": "relaxed structure and formation energy", "method": {"name": "r²SCAN+rVV10", "program": "dft", "known_error": "On crystals of molecules or chains in our tests, it missed measured formation enthalpies by 0.07 eV per atom and volumes by 3% on average; but in 131 F-rich crystals, r²SCAN+rVV10, mostly without a U, made every volume smaller than the measured one, by 6% on average. Its competing phases and elements may have used any of our builds. Put on one zero, their energies agreed within 0.13 meV per atom in nine of ten, but about one magnetic run in fifty ended in another state."}, "notes": ["The values with spin–orbit coupling rest on a further run, with no atom moved. All the others leave it out.", "The hull is built from a list of measured and predicted phases of these elements, in the same method. Most of those were relaxed by a learned potential and then loosely by DFT, which in a few left the potential's cell as it was.", "A label such as F1 counts that element's sites, in the structure's order.", "The gap of a halide in r²SCAN+rVV10 is typically 25 to 35% too narrow, by our tests.", "With spin–orbit coupling a gap in r²SCAN+rVV10 is usually too narrow, so it needn't be nearer the real one than the gap without."], "caution": "Some of these results are doubtful; see the notes after them.", "structure": {"cell": {"a": 7.121, "b": 9.446, "c": 7.824, "beta": 107.1}, "sites": [["Hg", "4e", 0.1972, 0.2503, 0.4087], ["As", "4e", 0.3232, 0.5691, 0.6989], ["F", "4e", 0.1521, -0.002, 0.3004], ["F", "4e", 0.1926, 0.7269, 0.6615], ["F", "4e", 0.1457, 0.1804, 0.6437], ["F", "4e", 0.1795, -0.0087, -0.0104], ["F", "4e", 0.4695, 0.6285, 0.9033], ["F", "4e", 0.4372, 0.0956, 0.2325], ["F", "4e", 0.4909, 0.6325, 0.5958]], "relaxed_in": "r²SCAN+rVV10", "before_relaxation": {"source": "a measured one from the Crystallography Open Database", "space_group": "P2_1/c", "cell": {"a": 7.064, "b": 9.902, "c": 7.869, "beta": 102.96}, "sites": [["Hg", "4e", 0.2236, 0.2481, 0.4107], ["As", "4e", 0.3051, 0.5646, 0.7023], ["F", "4e", 0.1392, 0.0082, 0.3067], ["F", "4e", 0.156, 0.7013, 0.6484], ["F", "4e", 0.1792, 0.1916, 0.6505], ["F", "4e", 0.1917, 0.0115, 0.0097], ["F", "4e", 0.4235, 0.6398, 0.8924], ["F", "4e", 0.4461, 0.0776, 0.2553], ["F", "4e", 0.4702, 0.6334, 0.5954]]}}, "values": {"formation_energy_eV_per_atom": -2.107, "energy_above_hull_meV_per_atom": 0, "cohesive_energy_eV_per_atom": 3.22, "band_gap_eV": 3.22, "gap_is_direct": false, "least_direct_gap_eV": 3.28, "density_g_per_cm3": 5.39, "volume_Å3_per_atom": 13.97, "magnetic_order": "none", "formation_energy_with_spin_orbit_eV_per_atom": -2.099, "band_gap_with_spin_orbit_eV": 3.03, "least_direct_gap_with_spin_orbit_eV": 3.1, "dimensions_of_bonding": 1, "is_polar": false, "nearest_neighbours_Å": {"As–F": 1.73, "Hg–F": 2.09}, "neighbours": {"Hg": "7 F (2 at 2.09 to 2.10 and 5 at 2.49 to 2.68 Å, the nearest two 161° apart) [1 more F at 2.89 Å]", "As": "6 F at 1.73 to 1.76 Å [AsF₆ octahedron]", "F1, F2, F4, F5 and F7": "1 As at 1.73 to 1.76 Å and 1 Hg at 2.49 to 2.68 Å (As–F–Hg 117 to 154°)", "F3": "2 Hg at 2.09 and 2.10 Å (138° apart)", "F6": "1 As at 1.74 Å"}, "shortest_distances_of_other_pairs_Å": {"Hg–Hg": 3.91}, "lowest_mixture_of_other_formulas": [{"formula": "AsF5", "space_group": "P6_3/mmc", "share_of_atoms": 0.667, "formation_energy_eV_per_atom": -2.247, "structure_is_from": "the Materials Project"}, {"formula": "HgF2", "space_group": "Pnma", "share_of_atoms": 0.333, "formation_energy_eV_per_atom": -1.662, "structure_is_from": "the Materials Project"}], "energy_above_that_mixture_meV_per_atom": -55}, "measured": ["Measured at 150 K: a = 7.064 Å, b = 9.902 Å, c = 7.869 Å and β = 102.96° (Mazej and Goreshnik, Journal of Solid State Chemistry, 2015; COD 1561873). The relaxed volume is 6.2% smaller. In the measured cell, the relaxed fractional coordinates put the farthest atom 0.36 Å from its measured place.", "Measured: volume 14.90 Å³/atom (150 K, diffraction)."], "notes_on_the_results": {"notes": ["DFT reaches this structure both by itself and after a learned potential has taken the relaxation's first steps. No distortion of lower symmetry was looked for, except any that an order of spins or orbitals brings, so the crystal may be unstable against one.", "Its volume ends 6% smaller than in the measured structure from which it began. The calculation leaves out thermal and zero-point expansion.", "Through its 7 F, Hg shares corners with 2 Hg and 5 As. Through its 6 F, As shares corners with 5 Hg.", "The strongest bonds, judged by their lengths, form chains and separate AsF₆ groups, and the shortest contact between those is Hg–F at 2.49 Å.", "The formation energy is relative to solid Hg, grey As and F₂ molecules.", "The HgF₂ in the mixture lies 8 meV per atom below a measured form, which is in space group Fm-3m (COD 1010580).", "No moments survive from a start with parallel spins.", "The band gap is indirect, from a point near k = (0.45, 0, −0.22) to Γ. The least direct gap lies at Γ. Here k is in the reciprocal axes of the conventional cell.", "Its band edges weren't searched for again with spin–orbit coupling, so its gap with that may be too wide."]}, "run_times": {"relaxation_and_ground_state": ["The learned potential PET-MAD, first guess at the structure, which DFT may not use (36 atoms): 20 s on 4 vCPUs (AMD EPYC).", "r²SCAN+rVV10 single point, 2 runs (36 atoms, 20 k-points, spin-polarised): 9 s each on 16 vCPUs (AMD EPYC).", "r²SCAN+rVV10 single point (36 atoms, 16 k-points): 18 s on 4 vCPUs (AMD EPYC).", "r²SCAN+rVV10 relaxation, 5 runs (36 atoms): from 10 s (20 k-points, 2 steps) to 22 s (20 k-points, 10 steps) on 16 vCPUs (AMD EPYC), summing to 76 s.", "r²SCAN+rVV10 single point with band energies, 3 runs (36 atoms, 20 k-points): from 11 s (bands at 17 k-points) to 24 s (bands at 71 k-points) on 16 vCPUs (AMD EPYC), summing to 47 s.", "r²SCAN+rVV10+SOC single point with band energies (36 atoms, 16 k-points, bands at 13 k-points): 28 s on 16 vCPUs (AMD EPYC).", "Together these used 48 vCPU-minutes."]}}